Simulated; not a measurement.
{"formula": "Mg3Au7", "space_group": "C2/m", "property": "Bader charges", "method": {"name": "r²SCAN, with Bader's analysis of the density", "program": "our DFT code", "known_error": "In our tests on over 100 crystals, our DFT code's and VASP's mean charges of an element differed by 0.01 e in the median, and by about 0.3 e at most, in perchlorates, where our DFT code's match a calculation with all the electrons."}, "notes": ["Sites are numbered by element in the order of the structure's list, and are given only where an element's atoms differ by 0.05 e or more.", "A Bader charge is not an oxidation state: in a salt it's usually smaller, and in an alloy it also counts how the atoms share the space.", "Our own script averages the atoms' charges, and gives any maximum of the density on a bond between two like atoms of a non-metal or metalloid to those atoms.", "Electrons between the atoms, as in an electride, count as an atom's unless the density has a maximum there.", "The values leave out spin–orbit coupling."], "structure": {"cell": {"a": 14.84, "b": 4.189, "c": 5.753, "beta": 104.09}, "sites": [["Mg", "2a", 0, 0, 0], ["Mg", "4i", 0.1964, 0, 0.6237], ["Au", "2c", 0, 0, 0.5], ["Au", "4i", 0.2001, 0, 0.1263], ["Au", "4i", 0.3963, 0, 0.6866], ["Au", "4i", 0.4, 0, 0.1906]], "relaxed_in": "r²SCAN", "starting_structure": "a calculated one from the Alexandria database"}, "values": {"mean_charges_e": {"Mg": 1.64, "Au": -0.7}, "charges_of_unlike_sites_e": {"Au1": -0.62, "Au2": -0.87, "Au3": -0.73, "Au4": -0.56}, "mean_basin_volumes_Å3": {"Mg": 5.6, "Au": 22.4}}, "ground_state": {"method": "r²SCAN", "program": "our DFT code", "energy_above_hull_meV_per_atom": 13, "magnetic_order": "none"}, "run_times": {"this_property": ["Our DFT code, r²SCAN single point with Bader charges (10 atoms, 576 k-points): 13 s on 16 vCPUs (AMD EPYC)."]}}